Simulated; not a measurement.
{"formula": "La3InGa2", "space_group": "P4/mmm", "property": "electron–phonon coupling and superconductivity", "method": {"name": "Harmonic phonons and their coupling to the electrons by linear response in r²SCAN, without spin–orbit coupling, and then the isotropic Eliashberg equations, with an assumed μ* of 0.13, the conventional value (arXiv:cond-mat/9604124), which we take at the phonons' root mean square energy", "program": "dft", "known_error": "In our tests on 39 superconductors it gave 0.3 to 5.5 times the measured transition temperature, and typically 1.3 times, on 20 its λ was typically 1.5 times the value inferred from experiment, and a few metals that hardly superconduct, or don't, got transitions of up to 12 K."}, "notes": ["The mesh of phonons stands for a supercell 11 Å wide. The electrons' smearing of 0.4 eV, with which the phonons were calculated, can hide a weak charge-density wave. For the sums over the Fermi surface, the phonons and their coupling were interpolated onto a much denser mesh.", "A transition temperature of zero means that none was found down to 0.1 K."], "caution": "Some of these results are doubtful; see the notes after them.", "values": {"electron_phonon_coupling_lambda": 0.36, "lambda_by_the_element_that_moves": {"La": 0.19, "In": 0.07, "Ga": 0.1}, "three_lowest_branches_share_of_lambda_percent": 40, "most_strongly_coupled_share_of_the_zone_that_gives_half_of_lambda_percent": 41, "superconducting_temperature_K": 0.0, "superconducting_temperature_at_other_mu_star_K": {"0.10": 0.17, "0.16": 0}, "superconducting_temperature_anisotropic_K": 0.0, "sommerfeld_coefficient_with_phonon_enhancement_mJ_per_K2_per_mol_of_formula_units": 8.0, "states_of_both_spins_at_fermi_level_per_eV_per_atom": 0.42, "plasma_energy_eV": 3.3, "root_mean_square_fermi_speed_1e6_m_per_s": 0.53, "coupling_weighted_logarithmic_mean_phonon_energy_meV": 7.7, "coupling_weighted_root_mean_square_phonon_energy_meV": 10, "lambda_times_mean_square_phonon_energy_meV2": 39, "phonon_energy_below_which_half_of_lambda_lies_meV": 8.1, "highest_phonon_energy_meV": 21}, "structure": {"cell": {"a": 3.824, "c": 11.567}, "sites": [["La", "1a", 0, 0, 0], ["La", "2g", 0, 0, 0.3202], ["In", "1d", 0.5, 0.5, 0.5], ["Ga", "2h", 0.5, 0.5, 0.1602]], "relaxed_in": "r²SCAN", "starting_structure": "a calculated one from the Alexandria database"}, "ground_state": {"method": "r²SCAN", "program": "dft", "energy_above_hull_meV_per_atom": 56, "magnetic_order": "none"}, "notes_on_the_results": {"notes": ["The density of states is averaged over much less than 0.1 eV, and a mean over that range differs from it.", "With an eighth of the points on the mesh for the Fermi surface, λ comes out within 1%. The full mesh's density of states is within 3% of the converged one. The phonons' own mesh wasn't refined. The phonons were calculated directly at none of the wavevectors that would double the primitive cell, so an instability there could be missed."]}, "run_times": {"this_property": ["r²SCAN single point, 2 runs (6 atoms): 5 s (50 k-points) and 18 s (486 k-points) on 4 vCPUs (Intel Xeon).", "r²SCAN relaxation (6 atoms, 256 k-points, 2 steps): 10 s on 4 vCPUs (Intel Xeon).", "r²SCAN DFPT electron–phonon coupling with its ground state, Boltzmann resistivity and Eliashberg equations (6 atoms, 243 k-points, 9-point q-mesh, 4,608-point fine k- and q-mesh): 56 min on 16 vCPUs (Intel Xeon).", "Together these used 15 vCPU-hours."]}}